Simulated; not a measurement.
{"formula": "SmBi2O4Br", "space_group": "P4/mmm", "property": "refractive index and optical absorption", "method": {"name": "r²SCAN by independent particles, moved to HSE06's gap, without excitons, local fields, phonons or spin–orbit coupling", "program": "our DFT code"}, "notes": ["If p, d or f levels of Bi form a band edge, spin–orbit coupling mixes them, which can brighten a weak or forbidden transition, though not one that parity forbids, and can shrink the spread between polarisations. The 4f electrons of Sm are held in the core, so every transition from or to them is missing, and the real crystal can absorb light below these onsets.", "The onsets share the error of HSE06's gap. In our tests on 56 compounds of Tl, Pb or Bi, HSE06 without spin–orbit coupling missed the measured gap by 0.5 eV on average, and was usually too wide.", "The remaining notes are on the crystal's structure and ground state.", "Sm is calculated as trivalent, with its 4f electrons held in the core, so their moment and levels are left out. Its PAW file is pslibrary's, regenerated with an added f projector that was set by agreement with VASP.", "Sm's empty 4f level may really lie below the conduction band, and narrow the gap.", "The gap in r²SCAN is typically 20 to 30% too narrow, by our tests.", "With spin–orbit coupling a gap in r²SCAN is usually too narrow, so it needn't be nearer the real one than the gap without.", "The ground state's values with spin–orbit coupling are our DFT code's without it, plus the changes that VASP finds in r²SCAN, since our DFT code can't add it with our PAW files that hold 4f electrons in the core."], "caution": "Some of these results are doubtful; see the notes after them.", "values": {"refractive_index_at_long_wavelengths": 2.28, "electronic_permittivity": 5.19, "refractive_index_at_589_nm": 2.38, "refractive_index_at_589_nm_by_polarisation": {"across c": 2.42, "along c": 2.29}, "birefringence_at_long_wavelengths": 0.114, "birefringence_at_589_nm": 0.123, "abbe_number": null, "onset_of_direct_absorption_at_1_per_μm_eV": 3.08, "onset_above_band_gap_eV": 0.88, "onset_of_direct_absorption_at_10_per_μm_eV": 4.22, "direct_absorption_at_589_nm_per_μm": 0, "efficiency_of_an_ideal_solar_cell_0.5_μm_thick_by_direct_absorption_percent": 3.2}, "structure": {"cell": {"a": 3.919, "c": 9.304}, "sites": [["Sm", "1a", 0, 0, 0], ["Bi", "2h", 0.5, 0.5, 0.2703], ["O", "4i", 0, 0.5, 0.1538], ["Br", "1b", 0, 0, 0.5]], "relaxed_in": "r²SCAN", "starting_structure": "a measured one from the Crystallography Open Database"}, "ground_state": {"method": "r²SCAN", "program": "our DFT code", "energy_above_hull_meV_per_atom": 0, "magnetic_order_without_4f_moments": "none"}, "notes_on_the_results": {"notes": ["Every transition is moved up by 0.63 eV, which makes the least direct gap 2.82 eV, as in HSE06. The band gap in HSE06 is 2.19 eV, and without phonons nothing is absorbed between the two.", "The transition across r²SCAN's least direct gap, at Γ, is weak: its Kane energy 2|p|²/m is 0.73 eV, as a mean over polarisations (0.00 across c and 2.2 along c). The first transition at that point whose mean Kane energy is 1 eV or more lies 0.61 eV higher.", "Some polarisation reaches 1 per μm at 2.86 eV, and at 3.42 eV all of them do, a spread of 0.56 eV. By axis, it is first reached at 3.42 eV across c and 2.86 eV along c.", "Up to 10 eV, the mean ε₂, smoothed, has a peak of 11 at 6.7 eV.", "The mean index rises by 0.0824 from 656 to 486 nm, for an Abbe number of 16.7, which doesn't count, since with phonons the crystal would absorb some of that light across its indirect gap.", "Sunlight (AM1.5G) offers 10.7 mA/cm² above the band gap of 2.19 eV, of which a film 500 nm thick on a mirror, with no reflection at its front, absorbs 1.9 by direct transitions. With only the radiative loss of a perfect absorber with that gap, a film's efficiency would be 3.2%. With so indirect a gap a real film also absorbs with a phonon's help, as silicon does, and could be far more efficient.", "Spin–orbit coupling, which is left out, narrows the least direct gap by an estimated 0.15 eV, and may move the onsets by as much.", "The remaining notes are on the crystal's structure and ground state.", "The ground state's band edges weren't searched for again with spin–orbit coupling, so its gap with that may be too wide."], "on_the_method": {"known_error": "We have no test with 4f electrons held in the core, and in our tests on 54 other crystals with direct gaps over 1.2 eV, it missed the refractive index measured below the gap by 3% on average."}}, "run_times": {"this_property": ["Our DFT code, HSE06 single point with band energies (8 atoms, 64 k-points, bands at 1 k-point): 19 s on 16 vCPUs (AMD EPYC).", "Our DFT code, r²SCAN single point with independent-particle optics, 2 runs (8 atoms, 100 k-points): 7 s (1 k-point for the optics, 18 empty bands) and 54 s (34 empty bands) on 4 vCPUs (AMD EPYC).", "Together these used 9.1 vCPU-minutes."]}}